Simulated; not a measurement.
{"formula": "FeCo7", "space_group": "P4/mmm", "property": "orbital make-up of the electronic states", "method": {"name": "r²SCAN, with Löwdin's projections of the states", "program": "our DFT code", "known_error": "In our tests on 61 crystals, our DFT code and VASP agreed within 0.05 eV on a centre and 1 point on a share nine times in ten, but another choice of orbitals often changes a share by 10 to 60% of itself, and typically moves a centre by 0.1 eV, or by 0.3 for an early metal's d and 0.7 for a metal's p."}, "notes": ["Our DFT code projects the states on free atoms' orbitals, made orthogonal by Löwdin's method, and our own script averages over energy, so counts and shares are approximate.", "A shell's centre is the mean energy of the middle 80% of its filled states, over all its element's atoms, and its marks are the means around their 10% and 90% points. Its count includes its share of the bonds, so a formally empty shell has one too.", "Energies are from the Fermi level, and states are counted down to −12 eV. A shell may have gaps between its marks, so its centre is a mean and needn't be a level. Weight in a distant band can pull a mark far out, and the centre too.", "Densities of states are of both spins, and are converged to about 5%, except beside narrow peaks and in dips. Those at the Fermi level are averaged over about 0.1 eV, so beside a steep edge they take in its tail.", "The rest of the states lies in shells that aren't named, such as most elements' outer s, or in no orbital, as between the atoms. Most metals' empty p shells aren't projected on, so their neighbours' counts and shares take in part of that weight.", "The remaining notes are on the crystal's structure and ground state.", "r²SCAN puts the magnetic metals Cr, Fe and Co too low in energy beside many of their compounds, so one that has been made can seem unstable, most of all where that element is among its competing phases.", "r²SCAN can give a metal moments that are too large, or that the real one lacks, and can choose the wrong order."], "values": {"filled_shells": {"Fe 3d": {"electrons_per_atom": 6.7, "centre_eV": -3.07, "lower_mark_eV": -5.2, "upper_mark_eV": -1.1}, "Co 3d": {"electrons_per_atom": 7.8, "centre_eV": -2.85, "lower_mark_eV": -5.0, "upper_mark_eV": -1.0}}, "states_at_the_fermi_level_per_eV_per_atom": 0.54, "mean_states_per_eV_per_atom_in_ranges_from_the_fermi_level": {"−1.5 to 0 eV": 1.03, "−0.3 to 0 eV": 0.58, "0 to 0.3 eV": 0.62, "0 to 1.5 eV": 1.05}, "shares_at_the_fermi_level_percent": {"Co 3d": 73, "Fe 3d": 9, "the rest": 17}, "states_at_the_fermi_level_per_eV_per_atom_of_its_element": {"Fe 3d": 0.41, "Co 3d": 0.45}}, "structure": {"cell": {"a": 4.978, "c": 3.536}, "sites": [["Fe", "1a", 0, 0, 0], ["Co", "1c", 0.5, 0.5, 0], ["Co", "2f", 0, 0.5, 0], ["Co", "4k", 0.2529, 0.2529, 0.5]], "relaxed_in": "r²SCAN", "starting_structure": "a calculated one from the Alexandria database"}, "ground_state": {"method": "r²SCAN", "program": "our DFT code", "energy_above_hull_meV_per_atom": 45, "magnetic_order": "ferromagnetic"}, "notes_on_the_results": {"notes": ["Within 1.5 eV of the Fermi level the density of states, per eV and atom and averaged over about 0.1 eV, is highest (1.91) at the lower end of that range. Within 1.5 eV of the Fermi level it is lowest (0.54) at −0.10 eV."]}, "run_times": {"this_property": ["Our DFT code, r²SCAN single point with density of states (8 atoms, 490 k-points, 3,211-point k-mesh for the density of states, spin-polarised): 33 s on 16 vCPUs (AMD EPYC)."]}}